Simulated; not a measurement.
{"formula": "Hg2SeS", "space_group": "I-42d", "property": "Seebeck coefficient against doping and temperature", "of": {"carriers": "electrons"}, "method": {"name": "Boltzmann equation at a constant relaxation time, on r²SCAN's bands with spin–orbit coupling and without rVV10", "program": "The DFT code and BoltzTraP2 26.3.1", "known_error": "In our tests on six undoped semimetals at 300 K, it had the wrong sign in four, and missed the measured coefficients by 9 to 177 μV/K. In later tests with the DFT code on ScAs and WSi₂, whose bands overlap by over 1 eV, it had the right signs, and missed their small coefficients by up to 7 μV/K. In our tests on 18 doped crystals with gaps under 1 eV in r²SCAN, it missed 76 measured coefficients by 24 μV/K in the median, and nine in ten by under 100."}, "notes": ["BoltzTraP2 interpolated the bands from 197 k-points that symmetry leaves distinct, and misses further points near the edges by about 1 meV.", "The undoped values hang on the gap, and the coefficient above all on the assumption that electrons and holes have the same relaxation time.", "Each mass is that of one parabolic band with as many electrons and the same conductivity or Seebeck coefficient. Those are of the electrons alone, and count the undoped crystal's own among them.", "The values without an axis are for grains of all orientations side by side.", "While one sign of carrier conducts, the coefficient depends on how the relaxation time changes with energy, and not on its length. The second set of values has scattering in proportion to the density of states, which in doped crystals missed measurements by more, nearly always falling short, and sometimes had the wrong sign.", "Doping only moves the Fermi level in the static crystal's bands, which is crude at 10²¹ per cm³. Phonon drag and polarons are left out, and whether the crystal can be so doped or so heated isn't calculated."], "caution": "Some of these results are doubtful; see the notes after them.", "structure": {"cell": {"a": 6.021, "c": 12.019}, "sites": [["Hg", "8d", 0.2647, 0.25, 0.125], ["Se", "4a", 0, 0, 0], ["S", "4b", 0, 0, 0.5]], "relaxed_in": "r²SCAN+rVV10", "starting_structure": "a calculated one from the Alexandria database"}, "values": {"net_doping_per_cm3": [1e+18, 1e+19, 1e+20, 1e+21], "seebeck_coefficient_microvolt_per_K": {"300 K": [-61, -57, null, null], "600 K": [-44, -71, null, null], "900 K": [-34, -54, null, null]}, "seebeck_coefficient_with_scattering_by_density_of_states_microvolt_per_K": {"300 K": [-63, -18, null, null], "600 K": [-54, -37, null, null], "900 K": [-48, -40, null, null]}, "seebeck_coefficient_by_axis_microvolt_per_K": {"a": {"300 K": [-61, -57, null, null], "600 K": [-44, -71, null, null], "900 K": [-33, -54, null, null]}, "c": {"300 K": [-60, -55, null, null], "600 K": [-44, -70, null, null], "900 K": [-34, -53, null, null]}}, "conductivity_over_relaxation_time_1e18_per_ohm_m_s": {"300 K": [0.96, 2.4, null, null], "600 K": [2.4, 3.0, null, null], "900 K": [4.1, 4.5, null, null]}, "conductivity_over_relaxation_time_by_axis_1e18_per_ohm_m_s": {"a": {"300 K": [0.93, 2.4, null, null], "600 K": [2.3, 2.9, null, null], "900 K": [4.1, 4.4, null, null]}, "c": {"300 K": [1.0, 2.5, null, null], "600 K": [2.4, 3.1, null, null], "900 K": [4.2, 4.6, null, null]}}, "undoped_seebeck_coefficient_microvolt_per_K": {"300 K": -51, "600 K": -39, "900 K": -31}, "undoped_seebeck_coefficient_with_scattering_by_density_of_states_microvolt_per_K": {"300 K": -70, "600 K": -56, "900 K": -49}, "undoped_seebeck_coefficient_by_axis_microvolt_per_K": {"a": {"300 K": -51, "600 K": -39, "900 K": -31}, "c": {"300 K": -50, "600 K": -39, "900 K": -31}}, "undoped_conductivity_over_relaxation_time_1e18_per_ohm_m_s": {"300 K": 0.89, "600 K": 2.3, "900 K": 4.1}, "undoped_conductivity_over_relaxation_time_by_axis_1e18_per_ohm_m_s": {"a": {"300 K": 0.86, "600 K": 2.3, "900 K": 4.1}, "c": {"300 K": 0.95, "600 K": 2.4, "900 K": 4.2}}, "undoped_carriers_of_each_sign_per_cm3": {"300 K": 2.7e+18, "600 K": 8.7e+18, "900 K": 1.9e+19}, "fermi_level_above_the_conduction_band_bottom_eV": {"300 K": [0.07, 0.17, null, null], "600 K": [0.14, 0.18, null, null], "900 K": [0.2, 0.22, null, null]}, "conductivity_mass_in_electron_masses": {"300 K": [0.097, 0.12, null, null], "600 K": [0.12, 0.13, null, null], "900 K": [0.15, 0.16, null, null]}, "seebeck_mass_in_electron_masses": {"300 K": [0.082, 0.09, null, null], "600 K": [0.095, 0.1, null, null], "900 K": [0.11, 0.11, null, null]}, "highest_power_factor_over_relaxation_time_1e10_W_per_m_K2_s": {"300 K": 0.79, "600 K": 2.4, "900 K": 4.9}, "doping_at_that_power_factor_per_cm3": {"300 K": 7e+18, "600 K": 4e+19, "900 K": 1e+20}, "seebeck_coefficient_at_that_power_factor_microvolt_per_K": {"300 K": -64, "600 K": -61, "900 K": -64}, "gap_of_these_bands_eV": 0.0}, "ground_state": {"method": "r²SCAN+rVV10", "program": "dft", "energy_above_hull_meV_per_atom": 35, "magnetic_order": "none"}, "notes_on_the_results": {"notes": ["The undoped crystal's own electrons and holes change the coefficient by 10 μV/K or more up to 10¹⁸ per cm³ at 300 K, up to 10¹⁹ at 600 K and up to 10¹⁹ at 900 K, and the second set's often at heavier doping and lower temperature too. Those values hang on the gap, and on giving electrons and holes the same relaxation time. r²SCAN can close a real gap. HSE06 gives these bands a gap of 0.01 eV.", "The bands have next to no gap or overlap, against a gap or overlap of under 0.05 eV without spin–orbit coupling. A narrow gap or an overlap can change much with the method, and these results with it.", "Within 0.3 eV of their bottom, the conduction bands have minima at Γ (one valley).", "If the real crystal has a gap, even HSE06 may leave it too narrow or closed, since the structure was relaxed without one, which can move the bonds that set it.", "A null Seebeck coefficient at one doping is where the Fermi level would lie over 0.5 eV beyond the gap, which wasn't calculated.", "The highest power factor is sought among the dopings of 10¹⁷ to 10²¹ per cm³ that give the coefficient the carriers' own sign, and leave the Fermi level within 0.5 eV of the gap. At 900 K it is still rising at one of those limits. At 300, 600 and 900 K its coefficient is under 100 μV/K in size, so the carriers' own conduction of heat would leave a poor thermoelectric.", "The remaining notes are on the crystal's structure and ground state.", "The ground state's bands, in r²SCAN+rVV10, touch or overlap only slightly, and that functional can close a real gap."]}, "run_times": {"this_property": ["r²SCAN single point, 2 runs (8 atoms): 8 s (75 k-points) and 17 s (392 k-points) on 4 vCPUs (AMD EPYC).", "r²SCAN single point with band energies, 3 runs (8 atoms, 200 k-points): from 12 s (bands at 3 k-points) to 35 s (bands at 112 k-points) on 4 vCPUs (AMD EPYC), summing to 65 s.", "r²SCAN single point with band energies (8 atoms, 200 k-points, bands at 301 k-points): 17 s on 16 vCPUs (AMD EPYC).", "r²SCAN+SOC single point with band energies, 4 runs (8 atoms, 245 k-points): from 17 s (bands at 16 k-points) to 33 s (bands at 80 k-points) on 16 vCPUs (AMD EPYC), summing to 99 s.", "BoltzTraP2, band interpolation and Boltzmann transport (8 atoms, 12 bands, 197 irreducible k-points): 10 s on 4 vCPUs (AMD EPYC).", "BoltzTraP2, band interpolation and search for valleys (8 atoms, 12 bands, 197 irreducible k-points): 9 s on 4 vCPUs (AMD EPYC).", "Together these used 38 vCPU-minutes."]}}